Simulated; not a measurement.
{"formula": "BaCr2As2", "space_group": "I4/mmm", "property": "surface energy and work function", "of": {"face": "(1 0 3)", "termination": "Cr, with As at 0.52 Å beneath it as cut"}, "method": {"name": "r²SCAN on a slab", "program": "dft", "known_error": "In our r²SCAN tests on four faces of Fe and Ni, work functions were 0.25 to 1.0 eV too low, and Fe's mean surface energy matched measurement; other magnets' are untested."}, "notes": ["The slab was started in the crystal's magnetic order, and no other was tried at the face.", "The surface stress is rough: in our test on one face of a metal, it went from 0.8 to 1.9 N/m with the mesh and the thickness.", "The moments are sizes, for each element's outermost atoms, however deep those lie. Each is within a sphere whose radius is about 0.4 of its atom's shortest bond, so a change in that bond at the face changes the value by that alone.", "The cut breaks 10.6 Ba–As (3.47 Å), 5.3 Cr–As (2.53 Å) and 5.3 Cr–Cr (2.95 Å) bonds per nm², for the two new faces together.", "The slab is bare and stoichiometric. A learned potential (PET-OMat) chose its cut and starting positions, from which r²SCAN relaxed it. A reconstruction may have been missed, and no other thickness was tried.", "The remaining notes are on the crystal's structure and ground state.", "r²SCAN can give a metal moments that are too large, or that the real one lacks, and can choose the wrong order.", "r²SCAN's large moments on Cr made several metals' volumes over 5% too large in our tests."], "structure": {"cell": {"a": 4.177, "c": 12.958}, "sites": [["Ba", "2a", 0, 0, 0], ["Cr", "4d", 0, 0.5, 0.25], ["As", "4e", 0, 0, 0.3595]], "relaxed_in": "r²SCAN", "starting_structure": "a calculated one from the Materials Project", "slab": {"atoms": 40, "thickness_A": 12.0, "surface_cell": {"a": 4.18, "b": 18.03, "gamma": 90.0}}}, "values": {"surface_energy_J_per_m2": 0.74, "work_function_eV": 3.55, "tensile_surface_stress_averaged_over_directions_N_per_m": 0.5, "outer_atoms_move_out_from_slab_middle_A": {"Cr": -0.19}, "moment_within_spheres_of_topmost_atoms_μB": {"Cr": 3.38}, "their_moment_within_spheres_in_the_crystal_μB": {"Cr": 3.17}}, "ground_state": {"method": "r²SCAN", "program": "dft", "energy_above_hull_meV_per_atom": 0, "magnetic_order": "antiferromagnetic"}, "run_times": {"this_property": ["The learned potential PET-OMat, first guess at the structure, which DFT may not use (10 atoms): 7 s on 4 vCPUs (Intel Xeon).", "The learned potential PET-OMat, screening and relaxations of candidate slabs, 3 runs (at most 96 atoms): from 52 s (1 face) to 1.8 min (12 faces) on 16 vCPUs, summing to 4.1 min.", "r²SCAN relaxation in a fixed cell, 4 runs (spin-polarised, cell with vacuum, 5 steps): from 37 s (20 atoms, 49 k-points) to 4.2 min (60 atoms, 15 k-points) on 16 vCPUs (AMD EPYC), summing to 6.9 min.", "r²SCAN single point, 8 runs (spin-polarised): from 27 s (10 atoms, 858 k-points) to 5.0 min (60 atoms, 28 k-points, cell with vacuum) on 16 vCPUs (AMD EPYC), summing to 11 min.", "Together these used 5.9 vCPU-hours.", "These runs were for 4 cuts of its faces together."]}}